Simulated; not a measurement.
{"formula": "La2NiZn3Ga4", "space_group": "P-4m2", "property": "Bader charges", "method": {"name": "r²SCAN, with Bader's analysis of the density", "program": "our DFT code", "known_error": "In our tests on over 100 crystals, our DFT code's and VASP's mean charges of an element differed by 0.01 e in the median, and by about 0.3 e at most, in perchlorates, where our DFT code's match a calculation with all the electrons."}, "notes": ["Sites are numbered by element in the order of the structure's list, and are given only where an element's atoms differ by 0.05 e or more.", "A Bader charge is not an oxidation state: in a salt it's usually smaller, and in an alloy it also counts how the atoms share the space.", "Our own script averages the atoms' charges, and gives any maximum of the density on a bond between two like atoms of a non-metal or metalloid to those atoms.", "Electrons between the atoms, as in an electride, count as an atom's unless the density has a maximum there."], "structure": {"cell": {"a": 4.289, "c": 10.317}, "sites": [["La", "2g", 0, 0.5, 0.2412], ["Ni", "1a", 0, 0, 0], ["Zn", "1b", 0.5, 0.5, 0], ["Zn", "2g", 0, 0.5, 0.6377], ["Ga", "1c", 0.5, 0.5, 0.5], ["Ga", "1d", 0, 0, 0.5], ["Ga", "2g", 0, 0.5, 0.8809]], "relaxed_in": "r²SCAN", "starting_structure": "a calculated one from the Alexandria database"}, "values": {"mean_charges_e": {"La": 1.49, "Ni": -0.55, "Zn": -0.32, "Ga": -0.36}, "charges_of_unlike_sites_e": {"Zn1": -0.21, "Zn2": -0.38, "Ga1": -0.32, "Ga2": -0.32, "Ga3": -0.41}, "mean_basin_volumes_Å3": {"La": 22.5, "Ni": 16.7, "Zn": 17.2, "Ga": 19.1}}, "ground_state": {"method": "r²SCAN", "program": "our DFT code", "energy_above_hull_meV_per_atom": 45, "magnetic_order": "none"}, "run_times": {"this_property": ["Our DFT code, r²SCAN single point with Bader charges (10 atoms, 486 k-points): 41 s on 4 vCPUs (AMD EPYC)."]}}